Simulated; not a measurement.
{"formula": "C13H9N3O", "space_group": "Cc", "property": "effective masses", "method": {"name": "r²SCAN+rVV10 without spin–orbit coupling or phonons, as the bare bands' conductivity masses, averaged over each edge's carriers at 300 K", "program": "The DFT code and BoltzTraP2 26.3.1", "known_error": "We have no test on crystals of molecules, whose masses depend strongly on the functional, and whose real carriers often hop as small polarons."}, "notes": ["A carrier's mass is the harmonic mean over directions.", "The distance to the next band is the least at one k-point, among the states within 0.1 eV of the edge.", "Coordinates of k are in the reciprocal axes of the conventional cell."], "caution": "The crystal's structure or ground state is in some doubt; see the notes after the results.", "values": {"electron_mass_mₑ": 2.7, "electron_masses_by_direction_mₑ": {"at 3° from the normal to the bc plane": 1.0, "at 3° from c": 13, "along b": 13}, "electron_density_of_states_mass_mₑ": 4.4, "effective_density_of_conduction_states_at_300_K_per_cm3": 2.4e+20, "conduction_bottom_at": "Γ", "distance_to_the_next_conduction_band_eV": 0.0, "hole_mass_mₑ": 2.3, "hole_masses_by_direction_mₑ": {"at 28° from [101]": 0.85, "at 18° from [10−1]": 10, "along b": 49}, "hole_density_of_states_mass_mₑ": 6.5, "effective_density_of_valence_states_at_300_K_per_cm3": 4.2e+20, "valence_top_at": "zone-boundary point k = (0, 1, 0)", "distance_to_the_next_valence_band_eV": 0.0}, "structure": {"cell": {"a": 6.312, "b": 10.433, "c": 15.534, "beta": 90.27}, "sites": [["C", "4a", 0, -0.0066, 0], ["C", "4a", 0.0277, 0.0256, 0.7542], ["C", "4a", 0.0712, 0.251, 0.0385], ["C", "4a", 0.0708, 0.1543, 0.7727], ["C", "4a", 0.1658, 0.0714, 0.2827], ["C", "4a", 0.1783, 0.0273, 0.0467], ["C", "4a", 0.2169, 0.1568, 0.0649], ["C", "4a", 0.2492, 0.1854, 0.82], ["C", "4a", 0.3402, 0.4935, 0.7086], ["C", "4a", 0.3443, 0.0393, 0.3293], ["C", "4a", 0.3566, 0.4128, 0.4717], ["C", "4a", 0.3875, 0.0895, 0.8487], ["C", "4a", 0.3937, 0.2835, 0.4928], ["H", "4a", 0.1051, 0.3501, 0.0543], ["H", "4a", 0.1298, 0.1707, 0.2685], ["H", "4a", 0.2887, 0.0448, 0.5695], ["H", "4a", 0.2833, 0.2842, 0.837], ["H", "4a", 0.2806, 0.2123, 0.4714], ["H", "4a", 0.4518, 0.1122, 0.3526], ["H", "4a", 0.4836, 0.1265, 0.1244], ["H", "4a", 0.4678, 0.3938, 0.9846], ["H", "4a", 0.464, 0.2724, 0.2494], ["O", "4a", 0.3889, 0.1975, 0.1073], ["N", "4a", 0.0622, 0.3674, 0.3965], ["N", "4a", 0.184, 0.4553, 0.4237], ["N", "4a", 0.185, 0.468, 0.6726]], "relaxed_in": "r²SCAN+rVV10", "starting_structure": "a measured one from the Crystallography Open Database"}, "ground_state": {"method": "r²SCAN+rVV10", "program": "dft", "energy_above_hull_meV_per_atom": 294, "magnetic_order": "none"}, "notes_on_the_results": {"notes": ["The remaining notes are on the crystal's structure and ground state.", "Its volume ends 8% smaller than in the measured structure from which it began. The calculation leaves out thermal and zero-point expansion.", "In our tests on crystals of molecules, so narrow a gap in r²SCAN+rVV10 was typically 25 to 40% narrower than HSE06's, which may itself be too narrow."]}, "run_times": {"this_property": ["r²SCAN+rVV10 single point with band energies, 7 runs (52 atoms, 24 k-points): from 8 s (bands at 1 k-point) to 1.8 min (bands at 320 k-points) on 16 vCPUs (AMD EPYC), summing to 6.2 min.", "BoltzTraP2, band interpolation and Boltzmann transport (52 atoms, 6 bands, 794 irreducible k-points): 19 s on 4 vCPUs (Intel Xeon).", "Together these used 1.7 vCPU-hours."]}}